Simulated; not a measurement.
{"formula": "FrVS3", "space_group": "P-1", "property": "electric field gradients and quadrupole couplings", "method": {"name": "r²SCAN+rVV10", "program": "dft", "known_error": "In our tests on 74 crystals, none a known magnet or with a U, 83 quadrupole couplings lay typically 10% from the measured ones, but small ones can be far off, and in four salts with nearly degenerate d orbitals Fe's Mössbauer splittings were mostly 1.6 to 3 times too large."}, "notes": ["The gradients are for atoms at rest. Vzz is the tensor's principal value of largest size. A coupling is the size of eQVzz/h, for the isotope's tabulated quadrupole moment Q (Stone, IAEA, INDC(NDS)-0833, 2021). A site's number counts its element's sites in the structure's order.", "We haven't compared a gradient at Fr with measurement, so the known error doesn't cover it.", "The gradients are those of the magnetic state, whose order, uneven filling of the orbitals or slight distortion can give a site a gradient or an asymmetry that the structure's symmetry forbids. Where it makes a site's atoms differ, the largest is given. An NQR line leaves out the hyperfine field of that order, which would split it.", "The values leave out spin–orbit coupling.", "The remaining notes are on the crystal's structure and ground state.", "Nearly all the compounds of Fr from which the hull is built are copies of like elements' compounds, so a missing competing phase is likelier than usual.", "Without a U, the gap in r²SCAN+rVV10 of a compound with moments on an open d shell can be several times too narrow.", "r²SCAN+rVV10 can choose the wrong magnetic order, or give one to a crystal that really has none."], "caution": "The crystal's structure or ground state is in some doubt; see the notes after the results.", "values": {"sites": {"Fr": {"Vzz_1e21_V_per_m2": 10.6, "asymmetry": 0.56}, "V": {"Vzz_1e21_V_per_m2": -4.68, "asymmetry": 0.55, "Vzz_axis": "at 70° to its shortest bond (to S)", "isotope": "51V", "quadrupole_coupling_size_MHz": 5.89, "highest_NQR_line_MHz": 1.22}, "S1": {"Vzz_1e21_V_per_m2": 21.9, "asymmetry": 0.13, "isotope": "33S", "quadrupole_coupling_size_MHz": 36.8, "highest_NQR_line_MHz": 18.4}, "S2": {"Vzz_1e21_V_per_m2": 3.5, "asymmetry": 0.25, "isotope": "33S", "quadrupole_coupling_size_MHz": 5.87, "highest_NQR_line_MHz": 2.97}, "S3": {"Vzz_1e21_V_per_m2": 4.43, "asymmetry": 0.35, "isotope": "33S", "quadrupole_coupling_size_MHz": 7.43, "highest_NQR_line_MHz": 3.79}}}, "structure": {"cell": {"a": 5.961, "b": 7.119, "c": 8.059, "alpha": 118.53, "beta": 91.78, "gamma": 107.98}, "sites": [["Fr", "2i", 0.291, 0.2971, 0.1372], ["V", "2i", 0.2236, 0.9368, 0.5042], ["S", "2i", 0.1614, 0.6482, 0.5794], ["S", "2i", 0.1614, 0.2589, 0.6849], ["S", "2i", 0.4058, 0.9126, 0.265]], "relaxed_in": "r²SCAN+rVV10", "starting_structure": "a guess, made by putting other elements into another crystal's structure, with its cell estimated from like compounds, by learned potentials and a fit to DFT's volumes"}, "ground_state": {"method": "r²SCAN+rVV10", "program": "dft", "energy_above_hull_meV_per_atom": 13, "magnetic_order": "antiferromagnetic"}, "notes_on_the_results": {"notes": ["By Löwdin's projections, V's d orbitals hold 3.72 electrons, and dxy + dx²−y² − (dxz + dyz)/2 − dz² is −0.24, with z along the axis of Vzz. These counts move charge from anions to cations, so they compare only between sites with like neighbours, and to about 0.03 electron. A positive imbalance makes Vzz more positive, but uneven p orbitals, which aren't counted, often outweigh it.", "The remaining notes are on the crystal's structure and ground state.", "The crystal's relaxation moved far from the starting structure."]}, "run_times": {"this_property": ["r²SCAN+rVV10 single point with electric field gradients (20 atoms, 90 k-points, spin-polarised): 68 s on 16 vCPUs (Intel Xeon).", "r²SCAN+rVV10 single point (20 atoms, 90 k-points, spin-polarised): 92 s on 16 vCPUs (Intel Xeon).", "Together these used 43 vCPU-minutes."]}}